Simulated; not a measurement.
{"formula": "Ga2O3", "space_group": "C2/m", "property": "the electronic and static permittivities, Born charges and optical vibrations at Γ", "method": {"name": "the dielectric response, starting from the crystal as relaxed in revPBE", "program": "our DFT code", "run_in": "revPBE", "as_run": ["Our DFT code calculated the response to a field and the vibrations at Γ by perturbation theory in revPBE, for the relaxed crystal. The k-mesh may be coarse for the vibrations. It wasn't refined further, since a small error in their forces would change the static permittivity by under 4%."], "by_quantity": ["birefringence: revPBE, of the electrons alone, at long wavelengths; in size", "refractive index: revPBE, of the electrons alone, at long wavelengths"], "in_general": "Perturbation theory gives the electronic permittivity and, except in most magnets, the Born charges. Where it can't take the ground state's functional, another stands in. Harmonic vibrations give the ions' part. Against measurements, r²SCAN's electronic permittivity was typically 5% off (HSE06's 2%), at worst 31% high or 66% low, and the top frequency 3%. Across 120 crystals, r²SCAN's static permittivity was typically 4% off below 20, and 21% above. Our DFT code gives the electrons' response and force constants. A repeat uses VASP. Our own scripts take slopes where runs give only forces or Berry phases, impose symmetry and sum rules, find the modes, and apply Gonze and Lee's formulas."}, "notes": ["Our DFT code calculated the response to a field and the vibrations at Γ by perturbation theory in revPBE, for the relaxed crystal. The k-mesh may be coarse for the vibrations. It wasn't refined further, since a small error in their forces would change the static permittivity by under 4%."], "structure": {"cell": {"a": 12.56, "b": 3.102, "c": 5.914, "beta": 103.68}, "sites": [["Ga", "4i", 0.0896, 0, 0.2947], ["Ga", "4i", 0.3417, 0, 0.1857], ["O", "4i", 0.1626, 0, 0.6092], ["O", "4i", 0.1739, 0, 0.0652], ["O", "4i", 0.4958, 0, 0.757]], "relaxed_in": "revPBE", "starting_structure": "a measured one from the Crystallography Open Database"}, "values": {"electronic_permittivity": 4.24, "static_permittivity": 12.6, "refractive_index": 2.06, "birefringence": 0.033, "lowest_optical_vibration_at_Γ_in_cm⁻¹": 103, "highest_vibration_at_Γ_without_the_longitudinal_shift_in_cm⁻¹": 696, "highest_vibration_at_Γ_with_the_longitudinal_shift_in_cm⁻¹": 727}, "notes_on_the_results": {"notes": ["Electronic permittivity ε∞, with the ions held: 4.28 along b, and from 4.16 to 4.29 in the plane of a and c, with a mean of 4.24. Well below the gap and above the vibrations, the mean gives a refractive index of 2.060, and the birefringence is 0.033.", "Born charges in e, as means over directions: Ga1 +2.93 (principal values +2.61, +2.92 and +3.26), Ga2 +3.32 (principal values +2.91, +3.50 and +3.54), O1 −2.04 (principal values −2.59, −2.13 and −1.41), O2 −2.21 (principal values −2.57, −2.07 and −1.97), O3 −2.00 (principal values −2.37, −2.31 and −1.31).", "Static permittivity, with the ions free and the cell held: 12.0 along b, and from 11.7 to 14.1 in the plane of a and c, with a mean of 12.6. Of the 8.36 that the ions add to the mean, 2.03 comes from the vibration at 192 cm⁻¹ (kinetic energy 83% O and 17% Ga), 1.28 from that at 269 cm⁻¹ (92% O) and 1.26 from that at 384 cm⁻¹ (87% O and 13% Ga). The lowest vibration that adds 0.1 or more is at 143 cm⁻¹ (91% Ga), and adds 0.14. The polar vibrations' mean frequency, weighted by what each adds and taken over inverse squares, is 263 cm⁻¹.", "Optical vibrations at Γ, without the longitudinal shift, run from 103 to 696 cm⁻¹, and number 27. The lowest one's kinetic energy is 91% Ga, and the highest one's 97% O. With the field that a long polar wave brings, the highest frequency in any direction is 727 cm⁻¹, and that vibration's kinetic energy is 86% O and 14% Ga."]}, "run_times": {"this_calculation": ["Our DFT code, revPBE DFPT Γ-point phonons, permittivity and Born charges with their ground state (10 atoms, 135 k-points, 240-point k-mesh for the field's response in a reduced basis): 2.6 min on 16 vCPUs (Intel Xeon)."]}}